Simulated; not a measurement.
{"formula": "GaGeSe", "space_group": "R-3m", "property": "Seebeck coefficient against doping and temperature", "of": {"carriers": "holes"}, "method": {"name": "Boltzmann equation at a constant relaxation time, on HSE06's bands with spin–orbit coupling, as our own script fitted them to its levels and r²SCAN's", "program": "The DFT code and BoltzTraP2 26.3.1", "known_error": "In our tests on 16 doped crystals with gaps under 1 eV in r²SCAN, it missed 66 measured coefficients by 20 μV/K in the median, and nine in ten by under 70. Our checks add no k-points between the lines that a note describes, so a value can occasionally be off by several times what they show, above all where many bands cross near an edge, as in a supercell."}, "notes": ["Each mass is that of one parabolic band with as many holes and the same conductivity or Seebeck coefficient.", "The values without an axis are for grains of all orientations side by side.", "While one sign of carrier conducts, the coefficient depends on how the relaxation time changes with energy, and not on its length. The second set of values has scattering in proportion to the density of states, which in doped crystals missed measurements by more, nearly always falling short, and sometimes had the wrong sign.", "Doping only moves the Fermi level in the static crystal's bands, which is crude at 10²¹ per cm³. Phonon drag and polarons are left out, and whether the crystal can be so doped or so heated isn't calculated."], "caution": "The crystal's structure or ground state is in some doubt; see the notes after the results.", "structure": {"cell": {"a": 3.865, "c": 33.489}, "sites": [["Ga", "6c", 0, 0, 0.2519], ["Ge", "6c", 0, 0, 0.1796], ["Se", "6c", 0, 0, 0.382]], "relaxed_in": "r²SCAN+rVV10", "starting_structure": "a calculated one, made by putting other elements into a structure from the Materials Project or the Crystallography Open Database and relaxing it with the learned potential PET-OMat"}, "values": {"net_doping_per_cm3": [1e+18, 1e+19, 1e+20, 1e+21], "seebeck_coefficient_microvolt_per_K": {"300 K": [434, 246, 89, 31], "600 K": [536, 340, 160, 59], "900 K": [589, 400, 214, 82]}, "seebeck_coefficient_with_scattering_by_density_of_states_microvolt_per_K": {"300 K": [339, 162, 52, 21], "600 K": [460, 267, 104, 36], "900 K": [424, 329, 150, 48]}, "seebeck_coefficient_by_axis_microvolt_per_K": {"a": {"300 K": [474, 276, 92, 34], "600 K": [551, 353, 167, 63], "900 K": [600, 412, 224, 87]}, "c": {"300 K": [397, 214, 85, 25], "600 K": [514, 320, 148, 48], "900 K": [569, 380, 196, 67]}}, "conductivity_over_relaxation_time_1e18_per_ohm_m_s": {"300 K": [0.088, 0.85, 6.9, 45], "600 K": [0.07, 0.69, 6.1, 45], "900 K": [0.061, 0.6, 5.6, 44]}, "conductivity_over_relaxation_time_by_axis_1e18_per_ohm_m_s": {"a": {"300 K": [0.064, 0.67, 6.4, 48], "600 K": [0.061, 0.61, 5.7, 48], "900 K": [0.057, 0.56, 5.4, 48]}, "c": {"300 K": [0.14, 1.2, 7.7, 38], "600 K": [0.087, 0.84, 6.8, 38], "900 K": [0.068, 0.67, 5.9, 37]}}, "undoped_seebeck_coefficient_microvolt_per_K": {"600 K": -404, "900 K": -283}, "undoped_seebeck_coefficient_with_scattering_by_density_of_states_microvolt_per_K": {"600 K": -810, "900 K": -544}, "undoped_seebeck_coefficient_by_axis_microvolt_per_K": {"a": {"600 K": -437, "900 K": -301}, "c": {"600 K": -347, "900 K": -251}}, "undoped_conductivity_over_relaxation_time_1e18_per_ohm_m_s": {"600 K": 0.00024, "900 K": 0.011}, "undoped_conductivity_over_relaxation_time_by_axis_1e18_per_ohm_m_s": {"a": {"600 K": 0.00023, "900 K": 0.01}, "c": {"600 K": 0.00027, "900 K": 0.011}}, "undoped_carriers_of_each_sign_per_cm3": {"600 K": 870000000000000.0, "900 K": 4.3e+16}, "fermi_level_below_the_valence_band_top_eV": {"300 K": [-0.06, 0.01, 0.11, 0.4], "600 K": [-0.19, -0.07, 0.08, 0.39], "900 K": [-0.34, -0.16, 0.04, 0.38]}, "conductivity_mass_in_electron_masses": {"300 K": [0.32, 0.33, 0.41, 0.63], "600 K": [0.4, 0.41, 0.46, 0.63], "900 K": [0.47, 0.47, 0.51, 0.64]}, "seebeck_mass_in_electron_masses": {"300 K": [0.63, 0.66, 0.68, 1.0], "600 K": [0.69, 0.7, 0.72, 1.0], "900 K": [0.75, 0.75, 0.78, 0.95]}, "highest_power_factor_over_relaxation_time_1e10_W_per_m_K2_s": {"300 K": 6.6, "600 K": 16, "900 K": 31}, "doping_at_that_power_factor_per_cm3": {"300 K": 4e+19, "600 K": 7e+20, "900 K": 6e+20}, "seebeck_coefficient_at_that_power_factor_microvolt_per_K": {"300 K": 149, "600 K": 69, "900 K": 106}, "with_a_coefficient_of_at_least_100_microvolt_per_K": {"highest_power_factor_over_relaxation_time_1e10_W_per_m_K2_s": {"600 K": 16}, "doping_at_that_power_factor_per_cm3": {"600 K": 1e+20}, "seebeck_coefficient_at_that_power_factor_microvolt_per_K": {"600 K": 147}}, "gap_of_these_bands_eV": 0.98}, "ground_state": {"method": "r²SCAN+rVV10", "program": "dft", "energy_above_hull_meV_per_atom": 8, "magnetic_order": "none"}, "notes_on_the_results": {"notes": ["The bands are r²SCAN's, corrected by a fit to HSE06's own levels at 38 k-points. Near the edges the fit misses a point that is left out of it by about 3 meV, on average.", "The bands have a gap of 0.98 eV, against a gap of 0.64 eV in r²SCAN with spin–orbit coupling.", "Within 0.3 eV of their top, the valence bands have maxima at the zone-boundary point k = (0, 0, 1.5) (one valley), at the zone-boundary point k = (0, 0, 1.5) (one valley, 0.04 eV lower) and at the zone-boundary point k = (0, 0, 1.5) (one valley, 0.29 eV lower). Here k is in the reciprocal axes of the conventional cell. Valleys with a barrier of under 15 meV between them count as one. Where two bands cross, the interpolation can make the crossing look like a valley.", "The sums count the calculated bands' states within 1.2 eV of the band edges, with BoltzTraP2's limit on the Fermi function's argument (fd._FD_XMAX) set to 60. For the second set, our script finds the mean squared velocity at each energy in bins of 0.005 meV, on up to eight randomly shifted k-meshes.", "BoltzTraP2 interpolated the bands from 334 k-points that symmetry leaves distinct, and misses further points near the edges by about 1 meV. The crystal's lattice planes lie up to 11.2 Å apart, so each k-point near a band edge was put on a line of 16 across the zone, at right angles to those planes. As a check, the sums were repeated with lines of half as many, and with a Fourier series that is smoother from one line to the next, each time with other random shifts. That changes the given tables of Seebeck coefficients and conductivities by 3% or less, with a coefficient's size taken as at least 86 μV/K and at most 500.", "At 900 K and light doping, the undoped crystal's own electrons and holes shrink the second set's values. Those values then hang on the gap.", "The undoped values hang on the gap, and the coefficient above all on the assumption that electrons and holes have the same relaxation time. At 600 and 900 K they hold only for a perfect crystal, since a real one's defects can outnumber so few carriers. At 300 K so few carriers cross the gap that they aren't given.", "The highest power factor is sought among the dopings of 10¹⁷ to 10²¹ per cm³ that give the coefficient the carriers' own sign, and leave the Fermi level within 0.5 eV of the gap. At 600 K its coefficient is under 100 μV/K in size, so the carriers' own conduction of heat would leave a poor thermoelectric.", "The remaining notes are on the crystal's structure and ground state.", "At its size, the gap in r²SCAN+rVV10 is typically 20 to 40% too narrow, by our tests, and can be under half the real one."]}, "run_times": {"this_property": ["r²SCAN single point, 2 runs (6 atoms): 5 s (100 k-points) and 10 s (338 k-points) on 4 vCPUs (AMD EPYC).", "r²SCAN single point with band energies, 2 runs (6 atoms, 169 k-points): 7 s (bands at 3 k-points) and 10 s (bands at 88 k-points) on 4 vCPUs (AMD EPYC).", "r²SCAN+SOC single point with band energies, 3 runs (6 atoms, 128 k-points): from 7 s (bands at 29 k-points) to 12 s (bands at 51 k-points) on 16 vCPUs (AMD EPYC), summing to 29 s.", "r²SCAN+SOC single point with band energies, 2 runs (6 atoms, 128 k-points): 12 s (bands at 3 k-points) and 13 s (bands at 8 k-points) on 4 vCPUs (AMD EPYC).", "Gaussian-process model of a hybrid's correction to the bands, 3 runs: 1 to 2 s each on 4 vCPUs (AMD EPYC), summing to 5 s.", "HSE06+SOC single point with band energies, 2 runs (6 atoms, 49 k-points, light settings): 57 s (bands at 12 k-points) and 1.7 min (bands at 18 k-points) on 16 vCPUs (AMD EPYC).", "r²SCAN+SOC single point with band energies, 2 runs (6 atoms, 128 k-points): 25 s (bands at 124 k-points) and 25 s (bands at 123 k-points) on 16 vCPUs (Intel Xeon).", "BoltzTraP2, band interpolation and Boltzmann transport, 3 runs (6 atoms, 5 bands): from 22 s (194 irreducible k-points) to 29 s (334 irreducible k-points) on 4 vCPUs (AMD EPYC), summing to 74 s.", "BoltzTraP2, band interpolation and search for valleys (6 atoms, 5 bands, 93 irreducible k-points): 14 s on 4 vCPUs (AMD EPYC).", "Together these used 73 vCPU-minutes."]}}